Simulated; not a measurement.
{"formula": "ZnSc2Te4", "space_group": "Fd-3m", "property": "Bader charges", "method": {"name": "r²SCAN+rVV10, with Bader's analysis of the density", "program": "our DFT code", "known_error": "In our tests on over 100 crystals, our DFT code's and VASP's mean charges of an element differed by 0.01 e in the median, and by about 0.3 e at most, in perchlorates, where our DFT code's match a calculation with all the electrons."}, "notes": ["A Bader charge is not an oxidation state: in a salt it's usually smaller, and in an alloy it also counts how the atoms share the space.", "Our own script averages the atoms' charges, and gives any maximum of the density on a bond between two like atoms of a non-metal or metalloid to those atoms.", "Electrons between the atoms, as in an electride, count as an atom's unless the density has a maximum there.", "The values leave out spin–orbit coupling."], "caution": "The crystal's structure or ground state is in some doubt; see the notes after the results.", "structure": {"origin_choice": 2, "cell": {"a": 11.831}, "sites": [["Zn", "8a", 0.125, 0.125, 0.125], ["Sc", "16d", 0.5, 0.5, 0.5], ["Te", "32e", 0.2537, 0.2537, 0.2537]], "relaxed_in": "r²SCAN+rVV10", "starting_structure": "a calculated one from the Alexandria database"}, "values": {"mean_charges_e": {"Zn": 0.65, "Sc": 1.7, "Te": -1.01}, "mean_basin_volumes_Å3": {"Zn": 17.1, "Sc": 11.7, "Te": 41.6}}, "ground_state": {"method": "r²SCAN+rVV10", "program": "our DFT code", "energy_above_hull_meV_per_atom": 17, "magnetic_order": "none"}, "notes_on_the_results": {"notes": ["The remaining notes are on the crystal's structure and ground state.", "The ground state's bands, in r²SCAN+rVV10, touch or overlap only slightly, and that functional can close a real gap."]}, "run_times": {"this_property": ["Our DFT code, r²SCAN+rVV10 single point with Bader charges (14 atoms, 6×6×6 k-mesh): 22 s on 4 vCPUs (AMD EPYC)."]}}